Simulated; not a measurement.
{"formula": "Zr2Ir3Si", "space_group": "R-3m", "property": "Mössbauer parameters", "of": {"nucleus": "193Ir"}, "method": {"name": "r²SCAN", "program": "dft", "known_error": "These runs use's own PAW data, which differ from the ground state's."}, "notes": ["Spin–orbit coupling is left out, which can move the gradients at and beside Ir. In our tests it moved some heavy elements' by next to nothing, and Bi's in Bi₂Se₃ by over half."], "structure": {"cell": {"a": 5.355, "c": 11.71}, "sites": [["Zr", "6c", 0, 0, 0.3737], ["Ir", "9d", 0.5, 0, 0.5], ["Si", "3a", 0, 0, 0]], "relaxed_in": "r²SCAN", "starting_structure": "a calculated one from the Alexandria database"}, "values": {"sites": {"Ir": {"isomer_shift_mm_per_s": 0.63, "quadrupole_splitting_mm_per_s": -2.35, "Vzz_1e21_V_per_m2": -14.6, "asymmetry": 0.5, "Vzz_axis": "at 56° to its shortest bond (to Si)"}}}, "ground_state": {"method": "r²SCAN", "program": "dft", "energy_above_hull_meV_per_atom": 46, "magnetic_order": "none"}, "notes_on_the_results": {"notes": ["The parameters are for atoms at rest. Velocities are for the γ ray of 73 keV. The splitting has the sign of eQVzz, for the ground level's tabulated quadrupole moment Q of +751 mb (Stone, IAEA, INDC(NDS)-0833, 2021).", "By Löwdin's projections in the DFT code, Ir's d orbitals hold 7.99 electrons, and dxy + dx²−y² − (dxz + dyz)/2 − dz² is +0.13, with z along the axis of Vzz. These counts move charge from anions to cations, so they compare only between sites with like neighbours, and to about 0.03 electron. A positive imbalance makes Vzz more positive, but uneven p orbitals, which aren't counted, often outweigh it.", "The isomer shift is against Ir metal, from the density at the nucleus by a straight line that is fitted to the measured shifts of 7 sites. So few sites make the known error itself unsure, and five of them are complex ions, which we calculated in salts of our own choice."]}, "run_times": {"this_property": ["r²SCAN single point with electric field gradients (6 atoms, 17×17×17 k-mesh): 3.6 min on 4 vCPUs (Intel Xeon).", "r²SCAN single point with electric field gradients on a coarser k-mesh as a check (6 atoms, 13×13×13 k-mesh): 24 s on 4 vCPUs (Intel Xeon).", "r²SCAN single point (6 atoms, 10×10×10 k-mesh): 12 s on 4 vCPUs (AMD EPYC).", "Together these used 17 vCPU-minutes."]}}